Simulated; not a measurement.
{"formula": "Sc3RhPdGa3Ge", "space_group": "P-6", "property": "orbital make-up of the electronic states", "method": {"name": "r²SCAN, with Löwdin's projections of the states", "program": "our DFT code", "known_error": "In our tests on 61 crystals, our DFT code and VASP agreed within 0.05 eV on a centre and 1 point on a share nine times in ten, but another choice of orbitals often changes a share by 10 to 60% of itself, and typically moves a centre by 0.1 eV, or by 0.3 for an early metal's d and 0.7 for a metal's p."}, "notes": ["Our DFT code projects the states on free atoms' orbitals, made orthogonal by Löwdin's method, and our own script averages over energy, so counts and shares are approximate.", "A shell's centre is the mean energy of the middle 80% of its filled states, over all its element's atoms, and its marks are the means around their 10% and 90% points. Its count includes its share of the bonds, so a formally empty shell has one too.", "Energies are from the Fermi level, and states are counted down to −12 eV, or −17 for Sc 3d, Ga 4s, Ga 4p, Ge 4s and Ge 4p. A shell may have gaps between its marks, so its centre is a mean and needn't be a level. Weight in a distant band can pull a mark far out, and the centre too.", "Densities of states are of both spins, and are converged to about 5%, except beside narrow peaks and in dips. Those at the Fermi level are averaged over about 0.1 eV, so beside a steep edge they take in its tail.", "The rest of the states lies in shells that aren't named, such as most elements' outer s, or in no orbital, as between the atoms. Most metals' empty p shells aren't projected on, so their neighbours' counts and shares take in part of that weight.", "The d shell of Sc is wide enough to take in part of the neighbours' states, so its weight in the filled states and at the Fermi level can be too high."], "structure": {"cell": {"a": 6.863, "c": 3.824}, "sites": [["Sc", "3j", 0.0018, 0.4101, 0], ["Rh", "1a", 0, 0, 0], ["Pd", "1d", "1/3", "2/3", 0.5], ["Ga", "3k", 0.0126, 0.7572, 0.5], ["Ge", "1f", "2/3", "1/3", 0.5]], "relaxed_in": "r²SCAN", "starting_structure": "a calculated one from the Open Quantum Materials Database"}, "values": {"filled_shells": {"Sc 3d": {"electrons_per_atom": 1.8, "centre_eV": -2.12, "lower_mark_eV": -5.8, "upper_mark_eV": -0.3}, "Rh 4d": {"electrons_per_atom": 8.4, "centre_eV": -2.69, "lower_mark_eV": -4.4, "upper_mark_eV": -1.3}, "Pd 4d": {"electrons_per_atom": 9.2, "centre_eV": -3.86, "lower_mark_eV": -4.7, "upper_mark_eV": -2.7}, "Ga 4s": {"electrons_per_atom": 1.2, "centre_eV": -6.69, "lower_mark_eV": -9.4, "upper_mark_eV": -2.1}, "Ga 4p": {"electrons_per_atom": 2.3, "centre_eV": -3.09, "lower_mark_eV": -7.3, "upper_mark_eV": -0.5}, "Ge 4s": {"electrons_per_atom": 1.3, "centre_eV": -8.88, "lower_mark_eV": -10.4, "upper_mark_eV": -4.4}, "Ge 4p": {"electrons_per_atom": 3.2, "centre_eV": -2.92, "lower_mark_eV": -6.7, "upper_mark_eV": -1.0}}, "states_at_the_fermi_level_per_eV_per_atom": 0.44, "mean_states_per_eV_per_atom_in_ranges_from_the_fermi_level": {"−1.5 to 0 eV": 0.53, "−0.3 to 0 eV": 0.46, "0 to 0.3 eV": 0.46, "0 to 1.5 eV": 0.55}, "shares_at_the_fermi_level_percent": {"Sc 3d": 47, "Ga 4p": 28, "Rh 4d": 8, "Ge 4p": 4, "Pd 4d": 3, "Ga 4s": 2, "the rest": 10}, "states_at_the_fermi_level_per_eV_per_atom_of_its_element": {"Sc 3d": 0.62, "Rh 4d": 0.3, "Pd 4d": 0.11, "Ga 4s": 0.025, "Ga 4p": 0.37, "Ge 4s": 0.008, "Ge 4p": 0.14}}, "ground_state": {"method": "r²SCAN", "program": "our DFT code", "energy_above_hull_meV_per_atom": 14, "magnetic_order": "none"}, "notes_on_the_results": {"notes": ["Within 1.5 eV of the Fermi level the density of states, per eV and atom and averaged over about 0.1 eV, is highest (1.14) at +1.40 eV. Within 1.5 eV of the Fermi level it is lowest (0.27) at +0.50 eV."]}, "run_times": {"this_property": ["Our DFT code, r²SCAN single point with density of states (9 atoms, 324 k-points, 2,057-point k-mesh for the density of states): 26 s on 16 vCPUs (AMD EPYC)."]}}